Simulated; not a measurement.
{"formula": "NaY(PO4)F", "space_group": "C2/m", "property": "dielectric response", "method": {"name": "r²SCAN perturbation theory, at 0 K", "program": "dft", "known_error": "In our tests against measurements, in r²SCAN, electronic permittivities of main-group and closed-shell compounds were typically 4% too high (65 crystals), and static ones under 20 were 4% off (85, mostly measured at room temperature)."}, "notes": ["The indices and the reflectance, at normal incidence, hold well below the gap and above the vibrations, and the polarisability is by Clausius and Mossotti's relation. A single permittivity is a mean over directions, and the single index and the reflectance follow from the mean electronic permittivity. The principal indices are listed lowest first, and the birefringence is their spread.", "Tensors have x along a and y in the plane of a and b, and a Born tensor is that of the atom at its site's listed position, with a row for each direction of the field. An element's sites are numbered in the structure's order.", "The listed frequencies are harmonic, at Γ and transverse, with each degenerate set given once. Stability away from Γ wasn't calculated.", "The remaining notes are on the crystal's structure and ground state.", "The gap in r²SCAN is typically 20 to 30% too narrow, by our tests."], "structure": {"cell": {"a": 8.916, "b": 6.936, "c": 6.472, "beta": 105.99}, "sites": [["Na", "4g", 0, 0.205, 0], ["Y", "4i", 0.2172, 0, 0.6175], ["P", "4i", 0.346, 0, 0.2233], ["O", "4i", 0.2411, 0, 0.992], ["O", "4i", 0.4821, 0, 0.7744], ["O", "8j", 0.1938, 0.3243, 0.6544], ["F", "4i", 0.0192, 0, 0.3096]], "relaxed_in": "r²SCAN", "starting_structure": "a calculated one from the Materials Project"}, "values": {"static_permittivity": 10.0, "electronic_permittivity": 2.77, "ionic_permittivity": 7.24, "refractive_index": 1.66, "principal_refractive_indices": [1.65, 1.658, 1.681], "birefringence": 0.031, "reflectance_below_the_gap": 0.062, "electronic_polarisability_Å3_per_formula_unit": 8.51, "static_permittivity_tensor": [[11.4, 0, 1.2], [0, 8.39, 0], [1.2, 0, 10.2]], "electronic_permittivity_tensor": [[2.77, 0, -0.05], [0, 2.75, 0], [-0.05, 0, 2.78]], "born_charges_e": [{"site": "Na", "mean": 1.14, "tensor": [[1.16, 0, -0.04], [0, 1.12, 0], [0.01, 0, 1.14]]}, {"site": "Y", "mean": 3.88, "tensor": [[3.9, 0, 0.12], [0, 3.95, 0], [-0.15, 0, 3.8]]}, {"site": "P", "mean": 3.59, "tensor": [[3.7, 0, -0.38], [0, 3.33, 0], [0.1, 0, 3.75]]}, {"site": "O1", "mean": -1.77, "tensor": [[-1.34, 0, -0.08], [0, -1.17, 0], [-0.31, 0, -2.82]]}, {"site": "O2", "mean": -1.77, "tensor": [[-2.91, 0, -0.24], [0, -1.08, 0], [-0.25, 0, -1.32]]}, {"site": "O3", "mean": -1.9, "tensor": [[-1.42, 0.39, 0.42], [0.39, -2.64, -0.39], [0.41, -0.34, -1.65]]}, {"site": "F", "mean": -1.26, "tensor": [[-1.68, 0, -0.22], [0, -0.85, 0], [-0.21, 0, -1.24]]}], "infrared_active_frequencies_cm-1": [110, 115, 155, 165, 181, 204, 221, 224, 236, 292, 298, 373, 401, 456, 546, 551, 615, 984, 985, 1045, 1085], "permittivity_that_each_adds": [1.72, 0.07, 0.15, 0.91, 0.0, 0.1, 1.09, 1.09, 0.31, 0.56, 0.35, 0.22, 0.0, 0.0, 0.05, 0.03, 0.06, 0.2, 0.0, 0.17, 0.14], "other_optical_frequencies_cm-1": [83, 104, 124, 146, 148, 165, 176, 185, 216, 233, 241, 264, 301, 347, 371, 393, 459, 568, 575, 620, 998, 1021, 1065, 1069], "highest_polar_longitudinal_frequency_cm-1": 1177}, "ground_state": {"method": "r²SCAN", "program": "dft", "energy_above_hull_meV_per_atom": 2, "magnetic_order": "none"}, "notes_on_the_results": {"notes": ["Of the 7.24 that the ions add to the mean permittivity, 1.72 comes from the vibration at 110 cm⁻¹ (kinetic energy 86% Na), 1.09 from that at 224 cm⁻¹ (52% Y and 34% O) and 1.09 from that at 221 cm⁻¹ (33% F, 31% Y and 30% O). The polar vibrations' mean frequency, weighted by what each adds and taken over inverse squares, is 170 cm⁻¹.", "The lowest optical vibration's kinetic energy is 90% Na, and the highest one's 60% O and 39% P.", "The structure's symmetry forbids piezoelectricity."]}, "run_times": {"this_property": ["r²SCAN DFPT Γ-point phonons, permittivity and Born charges with their ground state (16 atoms, 48 k-points, further k-points of its own for the field's response): 28 s on 16 vCPUs (AMD EPYC)."]}}